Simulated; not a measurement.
{"formula": "KBiZnTe3", "space_group": "P2_1/m", "property": "Bader charges", "method": {"name": "r²SCAN+rVV10, with Bader's analysis of the density", "program": "our DFT code", "known_error": "In our tests on over 100 crystals, our DFT code's and VASP's mean charges of an element differed by 0.01 e in the median, and by about 0.3 e at most, in perchlorates, where our DFT code's match a calculation with all the electrons."}, "notes": ["Sites are numbered by element in the order of the structure's list, and are given only where an element's atoms differ by 0.05 e or more.", "A Bader charge is not an oxidation state: in a salt it's usually smaller, and in an alloy it also counts how the atoms share the space.", "Our own script averages the atoms' charges, and gives any maximum of the density on a bond between two like atoms of a non-metal or metalloid to those atoms.", "The values leave out spin–orbit coupling.", "The remaining notes are on the crystal's structure and ground state.", "Without spin–orbit coupling, the gap in r²SCAN+rVV10 of a compound of Pb, Bi or Po can be far wider than the real one, as it is in PbTe and Bi₂Te₃.", "With spin–orbit coupling a gap in r²SCAN+rVV10 is usually too narrow, so it needn't be nearer the real one than the gap without."], "structure": {"cell": {"a": 9.713, "b": 4.408, "c": 10.122, "beta": 105.44}, "sites": [["K", "2e", 0.1949, 0.25, 0.2434], ["Bi", "2e", 0.668, 0.25, 0.1309], ["Zn", "2e", 0.0809, 0.25, 0.6059], ["Te", "2e", 0.1055, 0.25, 0.8714], ["Te", "2e", 0.5487, 0.25, 0.8273], ["Te", "2e", 0.7967, 0.25, 0.4715]], "relaxed_in": "r²SCAN+rVV10", "starting_structure": "a calculated one from the Alexandria database"}, "values": {"mean_charges_e": {"K": 0.81, "Bi": 0.87, "Zn": 0.56, "Te": -0.75}, "charges_of_unlike_sites_e": {"Te1": -0.75, "Te2": -0.71, "Te3": -0.78}, "mean_basin_volumes_Å3": {"K": 22.6, "Bi": 26.0, "Zn": 16.3, "Te": 45.9}}, "ground_state": {"method": "r²SCAN+rVV10", "program": "our DFT code", "energy_above_hull_meV_per_atom": 29, "magnetic_order": "none"}, "notes_on_the_results": {"notes": ["The basins leave out 3% of the cell, where the density is under 0.001 electrons per bohr³."]}, "run_times": {"this_property": ["Our DFT code, r²SCAN+rVV10 single point with Bader charges (12 atoms, 90 k-points): 23 s on 16 vCPUs (Intel Xeon)."]}}